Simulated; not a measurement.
{"formula": "C15H16Cl4S2Sn", "space_group": "C2/c", "property": "band gap", "method": {"name": "HSE06, without phonons or spin–orbit coupling, but for the values that name the coupling", "program": "dft", "known_error": ""}, "notes": ["The change that spin–orbit coupling makes to the gap is from HSE06 made self-consistent with it.", "Coordinates of k are in the reciprocal axes of the conventional cell."], "structure": {"cell": {"a": 7.747, "b": 13.724, "c": 17.441, "beta": 92.92}, "sites": [["Sn", "4e", 0, 0.0418, 0.25], ["C", "4e", 0, 0.3422, 0.25], ["C", "8f", -0.0006, 0.385, 0.0221], ["C", "8f", 0.0387, 0.3397, 0.9539], ["C", "8f", 0.0912, 0.3181, 0.6014], ["C", "8f", 0.1466, 0.283, 0.288], ["C", "8f", 0.1711, 0.4089, 0.4645], ["C", "8f", 0.1973, 0.1147, 0.4819], ["C", "8f", 0.2383, 0.1601, 0.4136], ["H", "8f", 0.057, 0.3899, 0.208], ["H", "8f", 0.0585, 0.2845, 0.6548], ["H", "8f", 0.0639, 0.0985, 0.4932], ["H", "8f", 0.1021, 0.4037, 0.0641], ["H", "8f", 0.1716, 0.3223, 0.9425], ["H", "8f", 0.2023, 0.4466, 0.4124], ["H", "8f", 0.224, 0.2461, 0.2462], ["H", "8f", 0.2319, 0.3296, 0.3236], ["S", "8f", 0.0604, 0.1916, 0.3512], ["Cl", "8f", 0.0711, 0.0759, 0.8489], ["Cl", "8f", 0.2053, 0.4401, 0.7854]], "relaxed_in": "r²SCAN+rVV10", "starting_structure": "a measured one from the Crystallography Open Database"}, "values": {"band_gap_eV": 2.54, "gap_type": "indirect", "valence_top_at": "Γ", "conduction_bottom_at": "zone-boundary point k = (0, 1, 0)", "least_direct_gap_eV": 2.64, "least_direct_gap_at": "Γ", "band_gap_with_spin_orbit_eV": 2.55, "least_direct_gap_with_spin_orbit_eV": 2.65}, "ground_state": {"method": "r²SCAN+rVV10", "program": "dft", "energy_above_hull_meV_per_atom": 102, "band_gap_eV": 1.97, "band_gap_with_spin_orbit_eV": 1.97, "magnetic_order": "none"}, "run_times": {"this_property": ["HSE06 single point with band energies, 2 runs (76 atoms, 9 k-points): 33 s (bands at 5 k-points) and 46 s (bands at 1 k-point) on 32 vCPUs (Intel Xeon).", "HSE06+SOC single point with band energies (76 atoms, 9 k-points, bands at 1 k-point): 3.4 min on 32 vCPUs (Intel Xeon).", "Together these used 2.5 vCPU-hours."]}}